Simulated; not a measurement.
{"formula": "AgAlS2", "space_group": "I-42d", "property": "second-order optical susceptibility", "method": {"name": "r²SCAN perturbation theory to third order, for the electrons at low frequency with the ions held", "program": "The DFT code, with our own scripts for the figures over directions", "known_error": "In our tests on 17 crystals with gaps over 1.5 eV in r²SCAN, a main entry was typically 15% from the one measured with infrared light and at worst 3 times it, in NaNO₂, and small entries were far rougher."}, "notes": ["The response has local fields but no excitons, and keeps r²SCAN's own gap, which is about 2.5 eV on its k-mesh, though a mesh can miss the band edges.", "d is half of χ⁽²⁾, in Voigt's notation with x, y and z along a, b and c. Symmetry, and Kleinman's at low frequency, gives the entries that aren't listed, and all change sign in the inverted crystal.", "A powder's d is Kurtz and Perry's root mean square over orientations, which ignores phase matching. The largest d is a size, without its sign.", "Miller's ratio is the powder's d over the cube of the mean linear susceptibility.", "The remaining notes are on the crystal's structure and ground state.", "r²SCAN puts Cu's and Ag's filled d levels too high, so such a compound's gap is typically 0.6 to 1.1 eV too narrow, and can close."], "structure": {"cell": {"a": 5.73, "c": 10.345}, "sites": [["Ag", "4a", 0, 0, 0], ["Al", "4b", 0, 0, 0.5], ["S", "8d", 0.2952, 0.25, 0.125]], "relaxed_in": "r²SCAN", "starting_structure": "a calculated one from the Open Quantum Materials Database"}, "values": {"powder_d_pm_per_V": 2.96, "largest_d_with_pump_and_harmonic_polarised_alike_pm_per_V": 4.05, "light_polarised_for_that_d": "at θ = 55° from z and φ = 45° from x", "d_pm_per_V": {"d14": 3.51}, "refractive_indices_for_light_polarised": {"across c": 2.319, "along c": 2.243}, "miller_ratio_pm_per_V": 0.038}, "measured": ["Measured: refractive index 2.3 (chalcopyrite)."], "ground_state": {"method": "r²SCAN", "program": "dft", "energy_above_hull_meV_per_atom": 0, "magnetic_order": "none"}, "notes_on_the_results": {"notes": ["The remaining notes are on the crystal's structure and ground state.", "The crystal's relaxation began in space group Cc with 8 atoms in the primitive cell, and ended within 0.03 Å of the higher symmetry of space group I-42d."]}, "run_times": {"this_property": ["r²SCAN DFPT Raman tensors and χ⁽²⁾ with their ground state (8 atoms, 4×4×4 k-mesh, 6×6×6 k-mesh for the density and further k-points of its own for the field's response): 3.1 min on 16 vCPUs (AMD EPYC)."]}}